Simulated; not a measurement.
{"formula": "LaZr2Si4", "space_group": "Immm", "property": "optical response and colour of a metal", "method": {"name": "r²SCAN", "program": "dft", "known_error": "In our tests on 21 metals, its reflectance near 633 nm missed the measured one by 4 percentage points in the median, but by 19 to 28 in copper, TiN and AuAl₂, and in an earlier test by 38 in VN."}, "notes": ["The spectrum is that of independent particles, without local fields or spin–orbit coupling. The free electrons' damping isn't calculated, but taken as 0.1 eV. The transitions between bands are smeared by 0.1 eV, and their lifetimes, which would smooth peaks and dips, are left out.", "A reflectance is a flat surface's at normal incidence, and the colour is that of its mirror reflection in daylight. They and ε are means over polarisations. The film is free-standing and has that mean ε, and the sunlight is AM1.5G. The sphere is far smaller than the wavelength, and a value for a range is a mean over photon energy.", "r²SCAN misplaces the f levels of La, so the transitions from or to them are unreliable.", "The lowest plasmon is taken as the first energy at which ε₁ rises through zero with an ε₂ under 2, or under 5 if that zero is sharp. The strongest peak of energy loss can lie far higher. Over 8 eV ε₁ often grazes zero, so the plasmon can be many eV wide, and another zero could have counted. Its energy hasn't been tested against measurement."], "structure": {"cell": {"a": 3.916, "b": 4.055, "c": 16.944}, "sites": [["La", "2a", 0, 0, 0], ["Zr", "4j", 0.5, 0, 0.1857], ["Si", "4i", 0, 0, 0.4281], ["Si", "4j", 0.5, 0, 0.3447]], "relaxed_in": "r²SCAN", "starting_structure": "a calculated one from the Alexandria database"}, "values": {"unscreened_plasma_energy_of_free_electrons_eV": 3.69, "least_unscreened_plasma_energy_over_polarisations_eV": 3.3, "polarisation_of_plasmon_and_onset": "along a", "lowest_plasmon_eV": 15.79, "interband_onset_eV": null, "reflectance_percent": {"450 nm": 44, "550 nm": 55, "633 nm": 59, "650 nm": 59}, "permittivity_at_633_nm": {"ε1": -3.4, "ε2": 24}, "interband_ε2": {"0.5 eV": 61, "0.75 eV": 42, "1 eV": 32, "1.25 eV": 27, "1.5 eV": 28, "2 eV": 23, "3 eV": 12, "5 eV": 12}, "plasmonic_quality_−ε1/ε2_at_633_nm": 0.14, "colour_CIELAB": {"L*": 79, "a*": 0, "b*": 11, "C*": 11}, "sunlight_absorbed_by_an_opaque_piece_percent": 43, "daylight_through_a_10_nm_film_percent": 25, "width_of_hyperbolic_range_eV": 0.0, "absorption_of_a_small_sphere_in_water_um2_per_um3": {"400 to 700 nm": 16, "700 to 1350 nm": 4.7}, "mean_interband_ε2_from_800_to_2500_nm": 36}, "ground_state": {"method": "r²SCAN", "program": "dft", "energy_above_hull_meV_per_atom": 98, "magnetic_order": "none"}, "notes_on_the_results": {"notes": ["The free electrons' plasma energy is 3.69 eV (4.2 along a, 3.5 along b and 3.3 along c). The plasmon is given for light polarised along a, where the crystal conducts best. That polarisation's ε₁ first rises through zero at 2.93 eV, but with an ε₂ of 11 that is too damped to count as a plasmon. The lowest zero that is sharp, or has little loss, is the plasmon at 15.79 eV.", "Up to 8 eV, the mean ε₂ of the transitions between bands has a local peak of 15 at 3.6 eV. For light polarised along a, the ε₂ of the transitions between bands is already over 1 at 0.3 eV, the lowest energy that is looked at, so no onset is given. A clear window, in which it stays under 1 just above the plasmon, is looked for only where the plasmon lies under 5 eV.", "At 633 nm, depending on the polarisation, it reflects 60% along a, 55% along b and 63% along c, a contrast of 7 points by the unrounded values.", "The absorption of a small sphere of it in water has no strong, clear peak between 0.5 and 5 eV, but rises to 42 μm² per μm³ by 5 eV. The sphere's plasmon needs ε₁ near −3.5 and a small ε₂.", "From 0.65 eV to 1.86 eV, ε₁ is negative for one polarisation and positive for another, and that is the widest of several such stretches. But to count as hyperbolic it has to be larger in size than ε₂ in both, and no such range is 0.05 eV wide. Within that stretch it comes nearest at 1.22 eV, where ε is −6.1 + 28i along a, 5.7 + 27i along b and 6.3 + 30i along c."]}, "run_times": {"this_property": ["r²SCAN single point with independent-particle optics (7 atoms, 512 k-points, 89 bands, k·p interpolation between the k-points): 78 s on 4 vCPUs (AMD EPYC)."]}}